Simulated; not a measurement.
{"property": "capture of carriers at a defect's level", "host": "monoclinic HfO₂", "formula": "HfO2", "space_group": "P2_1/c", "defect": "Ti on a site of Hf next to an interstitial N", "symbol": "Ti_Hf–N_i", "level": "(0/-1)", "series": ["Capture at the levels of Ti_Hf–N_i in monoclinic HfO₂", "Capture at the (0/-1) level of Ti_Hf in monoclinic HfO₂, alone and with a neighbouring defect", "Capture at the (0/-1) level of N_i in monoclinic HfO₂, alone and with a neighbouring defect"], "method": "Every value is calculated by DFT, and not measured, in our plane-wave PAW DFT code. Each is under its method's name: the screened hybrid HSE06; DD-r²SCAN, which is r²SCAN with a share of 1/ε∞ = 0.22 of unscreened exact exchange; the middle-range hybrid HISS; or plain r²SCAN, whose gap is too narrow. The cell has 144 sites, on r²SCAN's lattice, with one mean-value k-point and smooth cutoffs centred on 510 eV (HSE06 and HISS) and 540 eV (DD-r²SCAN and r²SCAN). Each charge's start came from a search of many sites, shapes and spins in r²SCAN and HSE06, on an earlier build. HSE06 relaxed those starts. To find two states that a downhill path joins, one charge's structure is then given the other charge and relaxed. Each method relaxed both states at those spins, and followed each along the line through the minima, with closed shells kept unpolarised. Lower electronic states were searched for at both minima's structures, and not at the other points. The points take a looser SCF tolerance than the default, which moved a test's energy by under 0.2 meV. Where the carrier leaves its orbital on the defect, the difference of the two curves is extended as a straight line. Levels have Kumagai and Oba's correction (Phys. Rev. B 89, 195205), and count from that method's own band edges. The ions beyond the cell are added, as a second vibration that a point charge displaces, to the relaxation energies, Huang–Rhys factors, light, barriers and cross-sections. Cross-sections follow Alkauskas, Yan and Van de Walle (Phys. Rev. B 90, 075202), on each method's anharmonic curves. All take HSE06's electron–phonon coupling with the bands within 26 meV of the edge, uncorrected for the cell's charge, and a point charge's Sommerfeld factor at HSE06's harmonic mean mass. That analysis is by our own code. There is no spin–orbit coupling, dispersion term, vibrational entropy or narrowing of the gap by vibrations.", "lab_check": {"result": "This kind missed most of the marks that were set before it was compared with measurements. Only its levels passed. The figures are HSE06's, mostly for Si, Ge and GaN, and no gate oxide or silicon nitride was checked.", "levels": "Passed in HSE06 and DD-r²SCAN, and missed in the other two. 55 of 57 were found, and missed by 0.13 eV on average (10% of the gap), and by up to 0.67. DD-r²SCAN's missed by 0.13, HISS's by 0.18 and r²SCAN's by 0.28. Differences within a host missed by 0.14 eV, which is 90% of their mean size, though those over 0.2 eV had the right sign in 93% of pairs. The only three in oxides (Ga₂O₃ and ZnO) were all about 0.4 eV too shallow (34 to 71% of their depth). HSE06's gaps of GaN and AlN are 8% too narrow, and the other hybrids' 5 to 16% too wide. Oxides' gaps may be further off.", "relaxation_energies": "Missed. 20 were too large by 0.17 eV on average (53% of the measured mean), as an offset and not a factor, and the other hybrids' were larger still. In GaN about 0.07 eV of that comes from how the measured ones are defined. Changes within a host were good to 28%, and those over 0.1 eV had the right sign in 96% of pairs. Ten phonon energies were 37% too low, largely as they leave out the ions beyond the cell.", "light": "Missed. All 16 energies were too low, by 0.45 eV on average (17%; DD-r²SCAN's missed by 12% and HISS's by 11%) and by up to 1.3 in ZnO, though changes over 0.2 eV within a host all had the right sign. Ten widths in GaN were within 11% on average, but their order was unreliable.", "cross_sections": "Missed badly. 30 of 44 got a value. The 16 that release under three times their relaxation energy were off by a median factor of 10, and by up to 10⁵. The other 14 were off by a median factor of about 6,000, and by up to 10¹⁰ or more, nearly all too low, as were all 7 at attractive centres.", "barriers": "Missed. The cross-sections' own had a value for only 11, which missed by 0.02 eV on average, or as much as their size. Of the 16 classical barriers on the curves, 8 were under 0.1 eV, and the rest were 0.12 to 2.3 eV. So a high barrier or a small cross-section here doesn't show that the real capture is slow."}, "known_error": "A random sample, of 69 levels of 25 defects, was repeated in HSE06 in a cell about twice as large, at one k-point. In gaps over 2 eV the levels moved by 0.3% of the gap on average, the relaxation energies by 1.5% of their mean and the barriers by 5% of theirs. In narrower gaps those were 1.3%, 7% and 27%, the last mostly in a few cases. Cross-sections typically moved under twofold, but at worst by over 10⁵ (in Ge). By the later, fuller set of those repeats, about one in nine distances between the minima, and one in seven Huang–Rhys factors, moved by 10% or more. Searching 26 crossings in all coordinates changed their barriers by about 20% of their mean, and lowered 5 by over 0.1 eV. In a small cell, VASP's HSE06 repeated 172 sums of the two relaxation energies to 0.3% of their mean in the wider gaps, and to 0.5% in the narrower. In one more it ended in another electronic state, and was 55% higher. A barrier that rests on an extended curve is rough. Searching 61 defects again, with three times the random moves, found a lower state at 7 of their 183 stable charges (4%).", "definitions": "Q is the mass-weighted distance along the straight line from the higher charge's minimum (x = 0) to the lower's (x = 1). A charge's relaxation energy is its energy at the other's structure above its own minimum. Its phonon energy is from the cell's curvature along Q about that minimum, and its Huang–Rhys factor counts the phonons in its relaxation. A barrier on the curves is the least classical energy at which the two states meet, with the carrier at its band's edge. Tunnelling or a crossing off the line can make a real activation energy far lower, and a repulsive centre's field adds to it. Marcus's is (released − λ)²/4λ, for the mean relaxation energy λ, where the two are within twofold. A capture is inverted if it releases more than the final charge's relaxation energy. Light's energies are vertical ones, between the level and that band's edge. They're given where they lie in the gap and both charges keep the carrier on the defect, and don't show that it glows. A width is at half height, for a Gaussian. It takes one vibration along the line for all those in the cell, and so is narrower than they would give wherever soft and stiff ones both take part. A cross-section is for direct capture by many phonons alone, into one final structure, and is the coefficient over √(3kT/m), with the density-of-states mass. It leaves out capture through excited or hydrogen-like states, other vibrations, Auger capture and light, so a real one can be far larger. The carrier is taken to be in its band, though many oxides trap holes by themselves. A host's atom between the sites, with an empty site beside it, has sometimes just swung aside by about 1 Å, with its bonds whole. A small v is a vacancy.", "notes_with_values_in_HSE06_unless_they_name_another_method": ["In this host HSE06 traps a hole with no defect, about 0.11 eV from its band's edge. So a defect binds one only by as much as its level is deeper than that.", "Some of these results are doubtful; see the notes after them."], "band_gap_eV": {"HSE06": 5.72, "DD-r²SCAN": 6.58, "HISS": 6.58, "r²SCAN": 4.59}, "level_above_valence_band_eV": {"HSE06": 2.55, "DD-r²SCAN": 3.02, "HISS": 3.14, "r²SCAN": 1.8}, "distance_between_the_minima_u½Å": {"HSE06": 3.34, "DD-r²SCAN": 3.32, "HISS": 3.35, "r²SCAN": 3.19}, "longest_move_of_an_atom_Å": {"HSE06": 0.29, "DD-r²SCAN": 0.28, "HISS": 0.27, "r²SCAN": 0.3}, "part_of_each_relaxation_energy_from_ions_beyond_the_cell_eV": 0.28, "states": [{"charge": 0, "net_spin_μB": 1, "structure_in_HSE06": "One O lies between the sites, with 1 N at 1.31 Å, 1 Ti at 1.94 Å, 6 O at 2.35 to 2.77 Å and 3 Hf at 2.54 to 2.92 Å. One Ti lies on a 7-fold site of Hf, with 7 O at 1.94 to 2.54 Å and 1 N at 2.03 Å. One N lies on a 3-fold site of O, with 1 O at 1.31 Å, 1 Ti at 2.03 Å and 2 Hf at 2.24 to 2.45 Å.", "relaxation_energy_eV": {"HSE06": 1.48, "DD-r²SCAN": 1.53, "HISS": 1.6, "r²SCAN": 1.3}, "phonon_energy_meV": {"HSE06": 29, "DD-r²SCAN": 30, "HISS": 30, "r²SCAN": 28}, "Huang_Rhys_factor": {"HSE06": 45.0, "DD-r²SCAN": 45.0, "HISS": 47.0, "r²SCAN": 39.0}}, {"charge": -1, "net_spin_μB": 0, "structure_in_HSE06": "One O lies between the sites, with 1 N at 1.43 Å, 1 Ti at 1.92 Å, 2 Hf at 2.17 to 2.74 Å and 5 O at 2.34 to 2.68 Å. One Ti lies on a 7-fold site of Hf, with 7 O at 1.92 to 2.51 Å and 1 N at 1.96 Å. One N lies on a 3-fold site of O, with 1 O at 1.43 Å, 1 Ti at 1.96 Å and 2 Hf at 2.18 to 2.21 Å.", "relaxation_energy_eV": {"HSE06": 1.56, "DD-r²SCAN": 1.6, "HISS": 1.64, "r²SCAN": 1.46}, "phonon_energy_meV": {"HSE06": 35, "DD-r²SCAN": 35, "HISS": 35, "r²SCAN": 35}, "Huang_Rhys_factor": {"HSE06": 40.0, "DD-r²SCAN": 41.0, "HISS": 42.0, "r²SCAN": 37.0}}], "electron_capture": {"reaction": "Ti_Hf–N_i(0) + e⁻ → Ti_Hf–N_i(-1)", "centre": "neutral", "energy_released_eV": {"HSE06": 3.17, "DD-r²SCAN": 3.56, "HISS": 3.44, "r²SCAN": 2.78}, "Marcus's_barrier_eV": {"HSE06": 0.45, "DD-r²SCAN": 0.63, "HISS": 0.51, "r²SCAN": 0.36}, "emitted_light_eV": {"HSE06": 1.6, "DD-r²SCAN": 1.96, "HISS": 1.79, "r²SCAN": 1.32}, "its_width_at_0_K_eV": {"HSE06": 0.56, "DD-r²SCAN": 0.58, "HISS": 0.59, "r²SCAN": 0.55}, "absorbed_light_that_frees_the_carrier_eV": {"HSE06": 4.64, "DD-r²SCAN": 5.09, "HISS": 5.04, "r²SCAN": 4.09}, "doubts_on_the_cross_section": "With the coupling at Ti_Hf–N_i(0) instead, HSE06 gives under 1e-24 cm².", "direct_multiphonon_cross_section_at_300_K_cm²": {"HSE06": 3.4e-21, "DD-r²SCAN": 3e-23, "HISS": 5e-22, "r²SCAN": 9.3e-20}, "its_range_among_the_hybrids_in_decades": 2.1, "in_HSE06": {"coupling_eV_per_u½Å": 0.0047, "coupling_taken_at": "Ti_Hf–N_i(-1)", "Sommerfeld_factor_at_300_K": 1.0, "coefficient_at_300_K_cm³_per_s": 3.2e-14, "cross_section_cm²": {"150 K": 2.9e-22, "450 K": 3.1e-20}, "its_activation_energy_near_300_K_eV": 0.13}}, "hole_capture": {"reaction": "Ti_Hf–N_i(-1) + h⁺ → Ti_Hf–N_i(0)", "centre": "attractive", "energy_released_eV": {"HSE06": 2.55, "DD-r²SCAN": 3.02, "HISS": 3.14, "r²SCAN": 1.8}, "barrier_rests_on_an_extended_curve_in": "DD-r²SCAN and r²SCAN", "barrier_on_the_curves_eV": {"r²SCAN": 0.06}, "Marcus's_barrier_eV": {"HSE06": 0.18, "DD-r²SCAN": 0.34, "HISS": 0.35, "r²SCAN": 0.03}, "emitted_light_eV": {"HSE06": 1.08, "DD-r²SCAN": 1.49, "HISS": 1.54, "r²SCAN": 0.5}, "its_width_at_0_K_eV": {"HSE06": 0.56, "DD-r²SCAN": 0.58, "HISS": 0.59}, "absorbed_light_that_frees_the_carrier_eV": {"HSE06": 4.12, "DD-r²SCAN": 4.62, "HISS": 4.78, "r²SCAN": 3.26}, "doubts_on_the_cross_section": "With the coupling at Ti_Hf–N_i(-1) instead, HSE06 gives 1.7e-17 cm². An attractive centre often captures much faster through its hydrogen-like states.", "direct_multiphonon_cross_section_at_300_K_cm²": {"HSE06": 1.3e-19, "DD-r²SCAN": 1.2e-21, "HISS": 1.2e-21, "r²SCAN": 1.2e-17}, "its_range_among_the_hybrids_in_decades": 2.0, "in_HSE06": {"coupling_eV_per_u½Å": 0.0003, "coupling_taken_at": "Ti_Hf–N_i(0)", "Sommerfeld_factor_at_300_K": 15.0, "coefficient_at_300_K_cm³_per_s": 8.6e-13, "cross_section_cm²": {"150 K": 7.7e-20, "450 K": 2.7e-19}, "its_activation_energy_near_300_K_eV": 0.04}}, "agreement_between_methods": {"the_level_lies": {"in the gap's lower half": "HSE06, DD-r²SCAN, HISS and r²SCAN"}, "the_lower_barrier_on_the_curves_is": {"the hole's": "HSE06, DD-r²SCAN, HISS and r²SCAN"}, "the_electron's_capture_is": {"inverted": "HSE06, DD-r²SCAN, HISS and r²SCAN"}, "the_hole's_capture_is": {"inverted": "HSE06, DD-r²SCAN, HISS and r²SCAN"}, "range_of_λ_among_the_hybrids_as_percent_of_its_mean": 6}, "atoms_in_HSE06": {"orbital_that_takes_the_carrier": "By Löwdin's projections at x = 0.5 and one k-point, which can make like atoms differ, it has 44% on N1 (mostly p), 27% on O1 (mostly p) and 8% on Hf2 (mostly d), and 1% on the half of the atoms that is furthest from the defect.", "bonds_and_near_distances_that_change_most_Å_from_0_to_-1": ["Hf2–O1 2.544 → 2.172", "Hf2–N1 2.447 → 2.214", "Hf2–O11 2.060 → 2.193", "O4–Ti1 2.095 → 2.227", "O1–N1 1.309 → 1.432", "O1–Hf1 2.918 → 3.002"], "columns": "atom | place at x = 0, in Å from the defect's middle | move to x = 1, in Å | moments at x = 0 and 1, in μB | Bader charges likewise", "nearest_atoms": ["N1 | -0.28 0.90 -0.03 | 0.03 0.06 0.06 | 0.48 0.00 | -0.54 -0.89", "O1 | -0.52 -0.18 0.68 | 0.14 0.03 0.26 | 0.34 0.00 | -0.66 -0.83", "Ti1 | 0.79 -0.72 -0.65 | -0.06 0.09 0.08 | -0.02 0.00 | 2.34 2.33", "O2 | -0.75 -1.84 -0.97 | -0.04 0.10 0.07 | 0.01 0.00 | -1.28 -1.29", "O3 | 0.12 -0.01 -2.44 | 0.00 0.03 0.00 | 0.02 0.00 | -1.31 -1.32", "O4 | 1.92 -2.12 -1.72 | 0.00 -0.01 0.01 | 0.00 0.00 | -1.38 -1.39", "O5 | 1.51 -2.01 0.84 | 0.00 -0.01 0.03 | 0.00 0.00 | -1.38 -1.38", "O6 | 2.36 0.48 -1.45 | 0.00 0.02 -0.01 | 0.00 0.00 | -1.39 -1.40", "Hf1 | -2.17 2.10 -0.09 | 0.05 -0.04 -0.01 | 0.03 0.00 | 2.73 2.73", "O7 | -0.85 0.25 3.01 | -0.10 0.09 0.13 | 0.02 0.00 | -1.34 -1.34", "Hf2 | 0.43 1.63 2.19 | -0.04 -0.09 -0.13 | 0.04 0.00 | 2.75 2.72", "O8 | 1.97 0.55 1.22 | 0.12 -0.01 -0.02 | 0.01 0.00 | -1.38 -1.38", "O9 | -1.30 -2.47 1.80 | -0.02 -0.02 0.02 | 0.00 0.00 | -1.35 -1.35", "O10 | -1.30 2.67 1.76 | -0.01 0.02 -0.01 | 0.01 0.00 | -1.36 -1.36", "O11 | 1.06 3.06 3.53 | 0.00 -0.02 -0.01 | 0.00 0.00 | -1.40 -1.41"]}, "curves_in_HSE06": {"columns": "x | Q in u½Å | the cell's energy in eV above its own minimum, of Ti_Hf–N_i(0) | of Ti_Hf–N_i(-1). Brackets mark a point that the curve leaves out, as one charge's electrons are changing their state there or before it, and a dash one that wasn't obtained.", "points": ["-1.56 | -5.22 | 2.602 | (6.299)", "-1.15 | -3.82 | 1.400 | 4.718", "-0.75 | -2.49 | 0.596 | 3.354", "-0.35 | -1.18 | 0.135 | 2.173", "0.00 | 0.00 | 0.000 | 1.280", "0.25 | 0.83 | 0.070 | 0.761", "0.50 | 1.67 | 0.285 | 0.358", "0.75 | 2.50 | 0.655 | 0.095", "1.00 | 3.34 | 1.192 | 0.000", "1.31 | 4.37 | 2.096 | 0.166", "1.58 | 5.26 | (2.973) | 0.627", "1.84 | 6.14 | – | 1.429", "2.10 | 7.00 | – | 2.632"]}, "host_crystal": {"primitive_cell_Å": ["5.1136 0.0000 -0.0068", "0.0000 5.1816 0.0000", "-0.8647 0.0000 5.2237"], "supercell_matrix": [[-1, 2, -1], [1, 2, 1], [2, -1, -1]], "nearest_image_Å": 12.4, "means_over_directions_in_r²SCAN": {"optical_permittivity": 4.55, "static_permittivity": 17.6, "mean_longitudinal_optical_phonon_meV": 83}, "masses_of_one_band_and_valley_in_HSE06": {"electron": {"density_of_states": 1.6, "harmonic_mean": 1.3}, "hole": {"density_of_states": 3.1, "harmonic_mean": 2.7}}}, "notes_on_the_results": {"notes_with_values_in_HSE06_unless_they_name_another_method": ["Ti_Hf–N_i(0) is never the lowest charge (a negative U), by at least 0.13 eV: +1 and -1 are equal at 2.68 eV from the valence band's edge."]}, "run_times": ["HSE06 relaxation and search for lower electronic states in our DFT code, 3 runs (145 atoms): 32 to 41 s each on one H100.", "HSE06 in our DFT code: both charges' relaxations, the points of both curves, and the searches for lower electronic states (145 atoms): 244 s on one H100.", "HSE06 relaxation of the perfect supercell, and band edges in the primitive cell, in our DFT code (144 atoms): 19 s on one H200.", "HSE06 electron–phonon couplings with the band edges in our DFT code (145 atoms): 169 s on one H100.", "DD-r²SCAN in our DFT code: both charges' relaxations, the points of both curves, and the searches for lower electronic states (145 atoms): 307 s on one H100.", "DD-r²SCAN relaxation of the perfect supercell, and band edges in the primitive cell, in our DFT code (144 atoms): 17 s on one H200.", "HISS in our DFT code: both charges' relaxations, the points of both curves, and the searches for lower electronic states (145 atoms): 528 s on one H100.", "HISS relaxation of the perfect supercell, and band edges in the primitive cell, in our DFT code (144 atoms): 49 s on one H200.", "r²SCAN in our DFT code: both charges' relaxations, the points of both curves, and the searches for lower electronic states (145 atoms): 1,523 s on 32 vCPUs (AMD EPYC 9755).", "r²SCAN relaxation of the perfect supercell, and band edges in the primitive cell, in our DFT code (144 atoms): 20 s on 32 vCPUs (AMD EPYC)."]}